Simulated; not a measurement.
{"formula": "Li4UO5", "space_group": "I4/m", "property": "point defect", "of": {"defect": "S on O's site", "site": ["O", "8h", 0.0868, 0.7112, 0]}, "method": {"name": "r²SCAN supercell at one k-point, searched from several starting structures in PBEsol, corrected for its size, and set against HSE06's band edges", "program": "VASP 6.6.1, with our DFT code for the band edges and the permittivity, and pydefect 0.10.1 for the correction"}, "notes": ["The remaining notes are on the crystal's structure and ground state.", "Where empty 5f levels set the gap, that in r²SCAN can be far narrower than a hybrid functional's, and we haven't tested it against measurement.", "With spin–orbit coupling a gap in r²SCAN is usually too narrow, so it needn't be nearer the real one than the gap without."], "caution": "Some of these results are doubtful; see the notes after them.", "values": {"host_band_gap_eV": 4.03, "stable_charges": [3, 2, 1, 0], "transition_levels": [{"charges": "+3/+2", "above_valence_band_eV": 0.34, "below_conduction_band_eV": 3.69}, {"charges": "+2/+1", "above_valence_band_eV": 0.71, "below_conduction_band_eV": 3.32}, {"charges": "+1/0", "above_valence_band_eV": 1.0, "below_conduction_band_eV": 3.04}], "formation_energy_with_fermi_level_at_valence_band_top_eV": {"+3": -0.48, "+2": -0.14, "+1": 0.58, "0": 1.57}, "formation_energy_with_fermi_level_in_mid_gap_eV": 1.57, "growth_for_these_energies": {"favours_the_defect": "most", "chemical_potentials_from_elements_at_0_K_eV": {"S": -0.34, "O": -2.44}, "in_equilibrium_with": ["solid Li₂S from the Materials Project", "solid Li₂SO₄ from the Materials Project", "solid LiUO₃ from the Materials Project"]}, "unpaired_electrons": {"+3": 1, "+2": 0, "+1": 1, "0": 0}, "capture_of_a_carrier": {"charge_before": 1, "captures": "electron", "zero_phonon_line_eV": 3.04, "relaxation_energy_eV": 0.69, "mean_phonon_energy_meV": 65, "huang_rhys_factor": 10.6, "classical_barrier_to_nonradiative_capture_eV": 2.01, "emission_peak_if_radiative_eV": 2.35, "emission_width_at_300_K_eV": 0.54}}, "structure": {"cell": {"a": 6.689, "c": 4.44}, "sites": [["Li", "8h", 0.1854, 0.4191, 0], ["U", "2a", 0, 0, 0], ["O", "2b", 0, 0, 0.5], ["O", "8h", 0.0868, 0.7112, 0]], "relaxed_in": "r²SCAN", "starting_structure": "a calculated one from the Materials Project"}, "ground_state": {"method": "r²SCAN", "program": "our DFT code", "energy_above_hull_meV_per_atom": 0, "magnetic_order": "none"}, "notes_on_the_results": {"notes": ["Charges from +4 to −2 were calculated, in a supercell of 80 atoms whose images lie 9.5 Å apart. There, at one mean-value k-point, away from Γ, VASP relaxed 25 defect structures with PBEsol, and then, with r²SCAN, the best at each charge that the defect held. A relaxation stops, often at its first step in the second functional, once it is predicted to gain under 4 meV more in the first or 8 meV in the second, and that gain is counted. One that runs out of steps may have up to 50 meV left. The size correction (after Kumagai and Oba) uses a static permittivity of 13 to 22 by axis. Of two sites it is on the one that is lowest at a charge of 0, by 0.57 eV in PBEsol. Its other charges were started only there, and on another site its levels may differ.", "Aligned by the mean electrostatic potential, HSE06's valence-band top lies 0.79 eV below r²SCAN's, and its conduction-band bottom 0.89 eV above r²SCAN's, whose gap is 2.36 eV with the supercell's settings. These values leave out spin–orbit coupling, which narrows the ground state's gap by 0.42 eV. Unless it is said below, a deep level stays put while those edges move, so its depth changes by that edge's shift.", "At a charge of 0, it has 5 Li at 2.23 to 2.39 Å and 1 U at 2.44 Å, where O had 5 Li at 2.02 to 2.33 Å and 1 U at 2.02 Å, and lies 0.3 Å off the site. At a charge of +1, with one unpaired electron and 56% of the atoms' spin on one S and one O, it has 5 Li at 2.21 to 2.42 Å and 1 U at 2.53 Å, where O had 5 Li at 2.02 to 2.33 Å and 1 U at 2.02 Å, and lies 0.4 Å off the site. At a charge of +2, it has 1 O at 1.69 Å and 1 Li at 2.40 Å, where O had 5 Li at 2.02 to 2.33 Å and 1 U at 2.02 Å (of which 4 Li are now 2.36 to 2.54 Å away and 1 U is now 2.49 Å away), and lies 0.3 Å off the site, and one O atom has moved 1.0 Å towards the defect's site. At a charge of +3, with one unpaired electron and 61% of the atoms' spin on one S and one O, it has 1 O at 1.60 Å and 1 Li at 2.39 Å, where O had 5 Li at 2.02 to 2.33 Å and 1 U at 2.02 Å (of which 4 Li are now 2.38 to 2.60 Å away and 1 U is now 2.58 Å away), and lies 0.4 Å off the site, and one O atom has moved 1.1 Å towards the defect's site.", "At a charge of +1 the defect can capture an electron from the conduction-band bottom, which frees 3.04 eV. The atoms then move, by 1.2 amu^½ Å in mass-weighted distance, and give 0.69 eV to phonons, so the emission peaks at 2.35 eV. Of that relaxation, 0.37 eV is the correction for the cell's size, mostly for the ions' polarisation beyond it. The motion and its forces are only those within the cell. By the forces that set off that motion, the phonons' mean energy is 65 meV, and so the Huang–Rhys factor is 11. That makes the band 0.50 eV wide at half its height in the cold, and 0.54 eV at 300 K. The two states' parabolas cross 2.0 eV up, which is the classical barrier to capture without light. Any error in HSE06's gap passes into these energies. Stiff modes rule the phonons' mean energy, so the Huang–Rhys factor is a lower bound. The electron is taken from its band's edge, though by this method it first traps itself in this crystal, by 0.80 eV, which would lower the zero-phonon line by as much. In our tests in GaN, this method's emission peaks were 0.15 to 0.9 eV too low.", "Much of the conduction-band bottom lies on U, whose 5f levels r²SCAN misplaces, so the defect's levels are less sure than usual.", "With the Fermi level at the valence-band top, the formation energy is 1.04 eV at a charge of +4. By these runs that charge is never stable, and in a larger cell the defect may not keep it.", "O₂ is taken as no richer than at 1000 K and 1 bar, and all else is at 0 K. With the Fermi level less than 0.16 eV above the valence-band top its energy is below zero, so it would form until it had pushed the Fermi level back.", "The size correction reaches 1.8 eV, so the energy at a charge of +3 is less sure. The level (+3/+2) lies inside r²SCAN's own valence band, and would leave the gap if it moved with that edge to HSE06's. The level (+2/+1) lies inside r²SCAN's own valence band, and would leave the gap if it moved with that edge to HSE06's. By this method, the last hole at a charge of +3 is bound hardly more deeply, if at all, than one that traps itself in the perfect crystal, which gains 0.39 eV with its self-interaction avoided. So it may belong or pass to the host, and that charge may not be stable. An electron that might trap itself beside it wasn't sought. Only the nearest neighbours are listed, so longer bonds may be left out. HSE06 often makes so wide a gap too narrow, by a few tenths of an eV or, in the widest, by over 2 eV, so levels may lie further from one edge or both than is given, and one just inside the true gap may be missed. The edges' error also passes into the formation energies of charged states, and of those with a shallow or localised carrier.", "The remaining notes are on the crystal's structure and ground state.", "Learned potentials relaxed some other structures of this formula and put them higher, and DFT didn't calculate them, so one may still be lower."], "on_the_method": {"known_error": "This sort of defect wasn't checked systematically, but donors' levels deeper than 0.1 eV were 0.4 eV from measured ones on average, and anion vacancies' 0.6 eV; formation energies were 0.5 eV off for Schottky and Frenkel pairs, nearly all in halides, and a like calculation of neutral oxygen vacancies was 0.8 eV off."}}, "run_times": {"this_property": ["Our DFT code, r²SCAN single point (10 atoms, 96 k-points): 4 s on 4 vCPUs (AMD EPYC).", "Our DFT code, HSE06 single point with band energies (10 atoms, 5×5×5 k-mesh, bands at 5 k-points): 42 s on 16 vCPUs (AMD EPYC).", "Our DFT code, r²SCAN single point with band energies (10 atoms, 7×7×7 k-mesh, bands at 4 k-points): 9 s on 4 vCPUs (AMD EPYC).", "Our DFT code, r²SCAN DFPT Γ-point phonons, permittivity and Born charges with their ground state (10 atoms, 160 k-points, 640-point k-mesh for the field's response in a reduced basis, 1,024-point k-mesh for the sum of the electric susceptibility): 1.9 min on 16 vCPUs (AMD EPYC).", "pydefect, finite-size charge corrections, 33 runs: 2 to 7 s each on 4 vCPUs, summing to 92 s.", "Its runs, timed or not, include those on the perfect crystal, and any on an element, but not those behind its hull of competing phases."]}}